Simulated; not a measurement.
{"formula": "BiCuS2", "space_group": "Pnma", "property": "point defect", "of": {"defect": "Cu on Bi's site"}, "method": {"name": "DD-RSH-CAM supercell at one k-point, with the atoms held where r²SCAN+rVV10 left them after a search in PBEsol, and corrected for its size", "program": "VASP 6.6.1, with our DFT code for the band gap and the permittivities, and pydefect 0.10.1 for the correction", "known_error": "This sort of defect wasn't checked systematically, but donors' levels deeper than 0.1 eV were 0.4 eV from measured ones on average, and anion vacancies' 0.2 eV."}, "notes": ["Charges from 0 to −4 were calculated, in a supercell of 64 atoms whose images lie 9.9 Å apart. There, at one mean-value k-point, away from Γ, VASP relaxed 15 defect structures with PBEsol, and then, with r²SCAN+rVV10, the best at each charge that the defect held. A relaxation stops, often at its first step in the second functional, once it is predicted to gain under 4 meV more in the first or 8 meV in the second, and that gain is counted. One that runs out of steps may have up to 50 meV left. The size correction (after Kumagai and Oba) uses a static permittivity of 17 to 38 by axis.", "Where Cu has a partly filled d or f shell, its levels are less sure, since its structures and spins come from semilocal functionals, and a hybrid too can misplace such a shell.", "Each charge's spin was chosen at a k-point that splits degenerate levels, and in PBEsol unless another came close there, so a higher one may be the true one. Only the nearest neighbours are listed, so longer bonds may be left out.", "The remaining notes are on the crystal's structure and ground state.", "r²SCAN+rVV10 puts Cu's and Ag's filled d levels too high, so such a compound's gap is typically 0.6 to 1.1 eV too narrow, and can close.", "With spin–orbit coupling a gap in r²SCAN+rVV10 is usually too narrow, so it needn't be nearer the real one than the gap without."], "caution": "Some of these results are doubtful; see the notes after them.", "structure": {"cell": {"a": 6.18, "b": 3.891, "c": 14.362}, "sites": [["Bi", "4c", 0.2323, 0.25, 0.0623], ["Cu", "4c", 0.2443, 0.25, 0.8285], ["S", "4c", 0.1389, 0.25, 0.4011], ["S", "4c", 0.377, 0.25, 0.6804]], "relaxed_in": "r²SCAN+rVV10", "starting_structure": "a measured one from the Crystallography Open Database"}, "values": {"host_band_gap_eV": 1.47, "stable_charges": [0, -1, -2], "further_charges_may_be_stable": true, "transition_levels": [{"charges": "0/-1", "above_valence_band_eV": null, "below_conduction_band_eV": null}, {"charges": "-1/-2", "above_valence_band_eV": 0.9, "below_conduction_band_eV": 0.58}]}, "ground_state": {"method": "r²SCAN+rVV10", "program": "our DFT code", "energy_above_hull_meV_per_atom": 0, "magnetic_order": "none"}, "notes_on_the_results": {"notes": ["VASP then ran DD-RSH-CAM on three of the defect's structures and on the perfect cell, with the atoms held. Those are the states that were stable in r²SCAN or might become so, with any other spin that lay lowest in PBEsol but that neither of the two could hold, and the hybrid hasn't tested any other charge. The valence-band top is the perfect cell's highest level, moved by r²SCAN's step from its k-point to the true top, and the gap of 1.5 eV is DD-RSH-CAM's by our DFT code. These values leave out spin–orbit coupling, which narrows the ground state's gap by 0.17 eV. DD-RSH-CAM's share of exact exchange falls from 100% at short range to 8% at long range, which is the inverse of the crystal's electronic permittivity, and is half way between at 0.4 Å. In our tests DD-RSH-CAM gives Cu₂O its measured gap, but makes those of CuCl, CuBr and CuI 0.5 to 0.8 eV too wide.", "As the Fermi level rises through the gap, the defect's charge goes from 0 to −1, then −2. (0/−1) isn't settled: at a charge of 0, a further hole may well be held like the one before it, but this method can't show by how much. (−1/−2) lies 0.90 eV above the valence-band top and 0.58 eV below the conduction-band bottom. It isn't known whether the defect can turn positive.", "Counting from the valence-band top, the study from r²SCAN+rVV10's energies, in HSE06's gap of 1.3 eV, has (0/−1) at 0.01 eV; (−1/−2) at 0.19 eV. That puts (0/−1) 1.29 eV and (−1/−2) 1.11 eV below HSE06's conduction-band bottom.", "At a charge of −2, it has 3 S at 2.22 Å, where Bi had 5 S at 2.57 to 3.13 Å (of which 2 S are now 3.87 Å away), and lies 1.1 Å off the site. At a charge of −1, with one unpaired electron and 83% of the atoms' spin on one Cu, it has 3 S at 2.21 Å, where Bi had 5 S at 2.57 to 3.13 Å (of which 2 S are now 3.91 Å away), and lies 1.1 Å off the site.", "At a charge of −1, DD-RSH-CAM leaves a force of 0.8 eV/Å, net of any in the perfect cell, on an atom, so that state might gain up to some tenths of an eV by relaxing.", "These further numbers aren't settled. By DD-RSH-CAM's own states, at 0, −1 and −2, (0/−1) lies 0.41 eV inside the valence band. The energy of so spread a hole depends on the cell. At its one k-point, the perfect crystal's highest filled level lies 0.15 eV below the valence-band top, and the hole gains up to 0.13 eV by exchange with itself."]}, "run_times": {"this_property": ["Our DFT code, r²SCAN DFPT permittivity and Born charges with their ground state (16 atoms, 80 k-points, 288-point k-mesh for the density and further k-points of its own for the field's response): 3.4 min on 16 vCPUs (AMD EPYC).", "Our DFT code, RPA@r²SCAN dielectric matrix at one q-point with its ground state (16 atoms, 4 k-points, 1,441 empty bands, 150 eV screening cutoff): 50 s on 16 vCPUs (AMD EPYC).", "Our DFT code, DD-RSH-CAM single point (16 atoms, 64 k-points): 1.7 min on 32 vCPUs (AMD EPYC).", "Our DFT code, DD-RSH-CAM's screened stand-in single point with band energies (16 atoms, 64 k-points, bands at 5 k-points): 3.0 min on 32 vCPUs (AMD EPYC).", "Our DFT code, r²SCAN single point, 2 runs (16 atoms): 7 s (24 k-points) and 14 s (112 k-points) on 4 vCPUs (AMD EPYC).", "Our DFT code, r²SCAN single point with band energies, 2 runs (16 atoms, 80 k-points): 9 s (bands at 52 k-points) and 12 s (bands at 103 k-points) on 16 vCPUs (AMD EPYC).", "Our DFT code, r²SCAN single point with band energies, 2 runs (16 atoms): 16 s (80 k-points, bands at 22 k-points) and 18 s (64 k-points, bands at 4 k-points) on 4 vCPUs (AMD EPYC).", "Our DFT code, HSE06 single point with band energies (16 atoms, 64 k-points, bands at 5 k-points): 2.5 min on 32 vCPUs (AMD EPYC).", "Our DFT code, r²SCAN DFPT Γ-point phonons, permittivity and Born charges with their ground state (16 atoms, 80 k-points, 288-point k-mesh for the density and further k-points of its own for the field's response): 4.0 min on 16 vCPUs (AMD EPYC).", "pydefect, finite-size charge corrections, 17 runs: 2 to 4 s each on 4 vCPUs, summing to 50 s.", "Its runs, timed or not, include those on the perfect crystal, and the semilocal search for the defect's structures."]}}